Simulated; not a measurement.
{"formula": "YbTe", "space_group": "Fm-3m", "property": "relaxed structure and ground state", "method": {"name": "vdW-DF2", "program": "VASP 6.6.1", "in_general": "The crystal is relaxed with density functional theory in VASP, a plane-wave PAW code, using vdW-DF2, a nonlocal van der Waals functional, with spin. DFT starts from a learned potential's guess (PET-MAD or PET-OMat) where that lies near the starting structure, and from the starting structure too where the guess goes far. A few collinear magnetic orders are tried wherever a moment survives, and the relaxation keeps the starting symmetry unless such an order lowers it. All this is at 0 K, for perfectly ordered crystals, without zero-point energy, spin–orbit coupling or a Hubbard U. VASP gives the energies, forces and stresses, and our own optimiser moves the atoms and the cell, with the stress corrected for the finite cutoff."}, "caution": "Some of these results are doubtful; see the notes after them.", "values": {"volume_Å3_per_atom": 34.41, "density_g_per_cm3": 7.25, "formation_energy_eV_per_atom": -1.515, "band_gap_eV": 0.0, "magnetic_order": "none"}, "structure": {"cell": {"a": 6.505}, "sites": [["Yb", "4a", 0, 0, 0], ["Te", "4b", 0.5, 0.5, 0.5]], "relaxed_in": "vdW-DF2", "starting_structure": "a measured one from the Crystallography Open Database", "before_relaxation": {"space_group": "Fm-3m", "cell": {"a": 6.366}, "sites": [["Yb", "4a", 0, 0, 0], ["Te", "4b", 0.5, 0.5, 0.5]]}}, "measured": ["Measured at an unlisted temperature: a = 6.366 Å (Colloques Internationaux du Centre National de la Recherche Scientifique 157, 397, 1967; COD 1540129). The relaxed volume is 6.7% larger."], "notes_on_the_results": {"notes": ["Relaxed YbTe: space group Fm-3m, 2 atoms in the primitive cell, 34.41 Å³ per atom, 7.25 g/cm³", "Neighbours: Yb has 6 Te at 3.25 Å [YbTe₆ octahedron]. Te has 6 Yb at 3.25 Å.", "Formation energy: −1.515 eV per atom, from fcc Yb (space group Fm-3m) and trigonal Te (space group P3_121).", "Magnetism: no moments. No lower state came from starting with parallel spins.", "Band gap (vdW-DF2): none, as the valence and conduction bands overlap, by at least 0.03 eV. The density of states at the Fermi level, averaged over about 0.1 eV, is 0.19 per eV per atom. But vdW-DF2 puts ytterbium's filled 4f states too high, which often closes a gap. The electrons here nearly fill whole bands, so the real crystal may well be a semiconductor."], "on_the_method": {"caveats": ["The density of states at the Fermi level, averaged over about 0.1 eV, is 0.19 per eV per atom. But vdW-DF2 puts ytterbium's filled 4f states too high, which often closes a gap."]}}, "run_times": {"this_calculation": ["VASP, vdW-DF2 single point, 3 runs (2 atoms, light settings): from 17 s (8×8×8 k-mesh) to 22 s (4×4×4 k-mesh, spin-polarised) on 16 vCPUs (AMD EPYC), summing to 58 s.", "The learned potential PET-OMat, finite-difference Hessian to precondition DFT's relaxation, 3 runs (2 atoms): 8 to 11 s each on 4 vCPUs (AMD EPYC), summing to 29 s.", "VASP, vdW-DF2 relaxation, 3 runs (2 atoms): from 81 s (5×5×5 k-mesh, 4 steps) to 2.5 min (12×12×12 k-mesh, 5 steps) on 16 vCPUs, summing to 5.4 min.", "VASP, vdW-DF2 single point with band energies (2 atoms, 9×9×9 k-mesh, bands at 259 k-points): 43 s on 16 vCPUs (AMD EPYC).", "Together these used 1.9 vCPU-hours."]}}